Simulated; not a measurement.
{"material": "amorphous Si₂₈Ge₂₀Sb₁₈Se₃₄", "family": "selector and phase-change alloys", "design": {"base": "Se", "second": "Sb", "second_percent": 18, "third": "Ge", "third_percent": 20, "fourth": "Si", "fourth_percent": 28}, "nominal_atomic_percent": {"Ge": 20.0, "Sb": 18.0, "Se": 34.0, "Si": 28.0}, "method": "A learned potential (a NEP) cooled 6 melts of about 100 atoms (starting temperature 1200 K) at 0.7 K/ps, under 0.3 GPa, and another, PET-MAD, annealed them. r²SCAN+rVV10 then relaxed each glass's atoms and volume at 0 K. The melts were cooled under a load, which was chosen to bring six trial glasses near their measured densities. So fast a quench leaves more disorder than a real glass has, and the composition may really crystallise or unmix. The cells were relaxed in r²SCAN+rVV10 at one k-point, without spin, first by VASP and then more tightly by our DFT code, which moved a cell's atoms by up to 0.19 Å. The density, the neighbours, the spectrum and HSE06's levels are our DFT code's, of the cells as it left them. The moduli, the formation energy and any dielectric constant are VASP's, of the cells as VASP had left them. A cell counts as relaxed if no force is over 0.15 eV/Å. A learned potential proposes how the ions follow a strain or a field, and directions in which it slides are pinned. That can leave one cell's modulus a fifth too high. The moduli are Voigt's averages, an upper bound. Neighbours are counted within 0.4 Å of the sum of their covalent radii but not across four-membered rings, and their means are over the atoms. The mean bond length averages each kind of bond's median. The formation energy is from the elements' crystals and molecules, whose runs had their own cutoff and k-meshes, with no correction. The electrons' responses are plain r²SCAN's. The spectrum is our DFT code's, of independent electrons on a 2×2×2 mesh, with the empty bands raised by HSE06's shift. Tauc's line is fitted where α is 100,000 to 400,000 per cm. The index is at 1550 nm, from that spectrum alone. The index leaves out the defects' absorption, below the Tauc gap or under 0.25 eV in r²SCAN. From that cut up to the foot of the range of Tauc's fit, or to 0.2 eV above the cut if that is higher, ε₂ is capped by a curve of Tauc's form, (1 − cut/E)², which is scaled to meet the spectrum there, so that ε₂ falls to zero with no step. That shape is a choice. The index's standard error holds the cut and the cap still. A nearly gapless cell's index can be a fifth from the others'. The gap between a cell's HSE06 levels is left out where its gap at Γ in r²SCAN+rVV10 is under 0.25 eV, as such a cell may have a lower state with spin. In plain r²SCAN the mean gap of the cells whose HSE06 gaps are given is 0.45 eV at Γ, but 0.29 eV on the spectrum's mesh, so a gap at Γ can overstate a cell's band gap.", "check_against_measurements": {"summary": "Against measurements on chalcogenide films and glasses, this method's mean error, and its root-mean-square error in a change, were: density 3% low and 4% (32 cases, and 1 with no value); Young's modulus 14% low and 20% (32 cases); index 7% high and 11% (18 cases); dielectric constant κ 4% high and 24% (8 cases, and 2 with no value); Tauc gap 22% low and 29% (27 cases). Over amorphous materials of all sorts, they were 1% high and 2% for 50 bond lengths, and 1% high and 13% for 53 coordination numbers. Between like materials the Tauc gap did no better than predicting no change. There were too few cases to judge dielectric constant κ. No formation energy or thermal conductivity was compared. The check didn't have the cap on the spectrum, or our DFT code's relaxation, spectra and levels, so the errors with those are untested.", "properties": {"density": {"bar": "met", "least_change_taken_as_resolved": "10%"}, "Young's modulus": {"bar": "missed, with an error in a change of 20%, against a bar of 13% and 44% for predicting no change", "least_change_taken_as_resolved": "22%"}, "refractive index": {"bar": "missed, with an error in a change of 11%, against a bar of 3.5% and 22% for predicting no change", "least_change_taken_as_resolved": "13%"}, "mean bond length": {"bar": "missed, with an error in a change of 2.7% among films, against a bar of 2% and 22% for predicting no change", "least_change_taken_as_resolved": "4%"}, "mean coordination number": {"bar": "missed, with an error in a change of 13% (15% among films), against a bar of 10% and 69% for predicting no change", "least_change_taken_as_resolved": "17%"}}, "failed": {"Tauc gap, between like materials": "an error in a change of 29%, against a bar of 9% and 24% for predicting no change"}}, "density_g_per_cm3": {"mean": 4.348, "standard_error": 0.022, "cells": 6}, "youngs_modulus_gpa": null, "refractive_index": {"mean": 3.492, "standard_error": 0.047, "cells": 6}, "tauc_gap_ev": {"mean": 0.889, "standard_error": 0.064, "cells": 6}, "mean_coordination": {"mean": 3.163, "standard_error": 0.013, "cells": 6}, "mean_bond_length_angstrom": {"mean": 2.474, "standard_error": 0.004, "cells": 6}, "formation_energy_ev_per_atom": {"mean": -0.07, "standard_error": 0.004, "cells": 6}, "reuss_lower_bound_on_youngs_modulus_gpa": null, "neighbours": {"Ge": {"Ge": {"number": 0.95, "median_distance_angstrom": 2.48}, "Sb": {"number": 1.017, "median_distance_angstrom": 2.701}, "Se": {"number": 0.883, "median_distance_angstrom": 2.453}, "Si": {"number": 0.958, "median_distance_angstrom": 2.419}}, "Sb": {"Ge": {"number": 1.13, "median_distance_angstrom": 2.701}, "Sb": {"number": 1.074, "median_distance_angstrom": 2.893}, "Se": {"number": 0.333, "median_distance_angstrom": 2.664}, "Si": {"number": 0.676, "median_distance_angstrom": 2.623}}, "Se": {"Ge": {"number": 0.52, "median_distance_angstrom": 2.453}, "Sb": {"number": 0.176, "median_distance_angstrom": 2.664}, "Si": {"number": 1.382, "median_distance_angstrom": 2.297}}, "Si": {"Ge": {"number": 0.685, "median_distance_angstrom": 2.419}, "Sb": {"number": 0.435, "median_distance_angstrom": 2.623}, "Se": {"number": 1.679, "median_distance_angstrom": 2.297}, "Si": {"number": 1.19, "median_distance_angstrom": 2.361}}}, "spectrum": {"note": "Near and below the gap it includes the defect states that so fast a quench leaves. There one cell's transition can dominate, and so coarse a mesh can exaggerate it. Points that those lowest transitions dominate are left out.", "photon_energy_ev": [0.9, 1.4, 1.9, 2.4, 2.9, 3.4, 3.9], "epsilon_2": [3.314, 3.719, 6.11, 8.678, 10.409, 12.003, 12.653]}, "each_cells_hse06_gap_between_levels_at_gamma_ev": [0.639, 0.454, 0.566, null, 1.193, 0.678], "hse06_shift_of_the_spectrum_ev": 0.312, "each_cells_refractive_index": [3.535, 3.583, 3.505, 3.521, 3.252, 3.545], "notes_on_the_results": {"why_null": "Values of youngs_modulus_gpa and reuss_lower_bound_on_youngs_modulus_gpa that aren't known to be sound are left out.", "remarks": ["Cell 1 gave no response to a field. As VASP had left it, its gap in r²SCAN is under 0.25 eV on the spectrum's finer mesh, which is too narrow for a finite field, and its response is left out.", "Cell 2 gave no response to a field. As VASP had left it, its gap in r²SCAN is under 0.25 eV, which is too narrow for a finite field.", "Cell 3 gave no response to a field. As VASP had left it, its gap in r²SCAN is under 0.25 eV, which is too narrow for a finite field.", "Cell 4 gave no response to a field. As VASP had left it, its gap in r²SCAN is under 0.25 eV, which is too narrow for a finite field.", "HSE06's highest filled and lowest empty levels at Γ may be a defect's.", "HSE06's shift is how much further apart it puts the six levels on each side of the gap, on average, than r²SCAN does.", "Tauc's line is fitted to the cells' mean r²SCAN spectrum of independent electrons, raised by HSE06's shift, where α is 100,000 to 400,000 cm⁻¹.", "The cells that have a spectrum have a mean density of 4.348 g/cm³.", "The index depends on the place and the shape of its cut. With a linear ramp from 0.2 eV below the cut to 0.2 eV above it, in place of the cap, it would be 3.692."]}, "run_times": ["melt and quench on a learned NEP in LAMMPS, and an anneal on PET-MAD-S 1.6, 6 runs (100 atoms): 1,202 to 1,480 s each on 4 vCPUs (AMD EPYC).", "r²SCAN+rVV10 relaxation in our DFT code, 6 runs (100 atoms): 78 to 180 s each on 8 vCPUs (AMD EPYC, Intel Xeon).", "r²SCAN optical spectrum and HSE06 levels in our DFT code, 6 runs (100 atoms): 82 to 127 s each on 16 vCPUs (AMD EPYC)."]}